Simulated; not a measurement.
{"formula": "EuMn2O5", "space_group": "Pbam", "property": "magnetic ground state among collinear orders", "method": {"name": "r²SCAN+U (U = 1.7 eV on Mn)", "program": "dft", "known_error": "On oxides and halides with a U in our tests, it told rightly whether a magnet has a net moment or is an antiferromagnet in 158 of 184, missed measured ordered moments by 0.3 μB on average, and gave an order to 10 of 11 that really have none. Its competing phases and elements may have used any of our builds. Put on one zero, their energies agreed within 0.13 meV per atom in nine of ten, but about one magnetic run in fifty ended in another state."}, "notes": ["The moments are spins alone, and a site's is that within a sphere whose radius is about 0.4 of its atom's shortest bond.", "A label such as Mn1 counts that element's sites, in the structure's order.", "The polarisation is averaged over about 0.1 eV.", "r²SCAN can make the volume of a compound of divalent Eu 5% too small. It also binds trivalent Eu too weakly, by about 0.6 eV for each Eu atom beyond its usual error, in our test against measurement."], "caution": "Some of these results are doubtful; see the notes after them.", "structure": {"cell": {"a": 7.41, "b": 8.551, "c": 5.735}, "sites": [["Eu", "4g", 0.141, 0.3301, 0], ["Mn", "4e", 0, 0, 0.2559], ["Mn", "4h", 0.0906, 0.65, 0.5], ["O", "4f", 0, 0.5, 0.2774], ["O", "4g", 0.1582, 0.0541, 0], ["O", "4h", 0.1512, 0.0671, 0.5], ["O", "8i", 0.1036, 0.7946, 0.2485]], "relaxed_in": "r²SCAN+U (U = 1.7 eV on Mn)", "starting_structure": "a measured one from the Crystallography Open Database"}, "values": {"magnetic_order": "ferromagnetic", "kind_of_order_is_decided_in_this_method": false, "net_moment_μB_per_formula_unit": 13.0, "magnetisation_T": 1.67, "site_moments_μB": {"Eu": 6.02, "Mn1": 2.72, "Mn2": 3.25, "O1": -0.04, "O2": -0.04, "O4": -0.05}, "spin_polarisation_at_fermi_level_percent": 100, "whole_band_gap_of_the_insulating_spin_eV": 3.33, "list_of_orders": [{"order": "parallel spins", "energy_meV_per_magnetic_atom": 0}, {"order": "spins opposed in all of the Mn1–Mn1 pairs at 2.80 Å, all at 2.93 Å, half of the Mn1–Mn2 pairs at 3.58 Å and none of the Mn1–Mn1 pairs at 5.66 Å", "energy_meV_per_magnetic_atom": 7.6}, {"order": "spins opposed in all of the Mn1–Mn1 pairs at 2.80 Å, none at 2.93 Å, half of the Mn1–Mn2 pairs at 3.58 Å and none of the Mn1–Mn1 pairs at 5.66 Å", "energy_meV_per_magnetic_atom": 7.7}, {"order": "Eu opposed to Mn", "energy_meV_per_magnetic_atom": 19.5}]}, "ground_state": {"method": "r²SCAN+U", "program": "dft", "energy_above_hull_meV_per_atom": 0}, "notes_on_the_results": {"notes": ["By their coarse meshes of k-points, the list's energies can be several meV off.", "Its Eu has a moment of about 6 μB, which marks it as trivalent, or nearly so. The real trivalent ion has no moment in its ground state, since its orbital moment, which is left out here, cancels its spin. r²SCAN+U also puts its one empty majority-spin 4f level at or just above the Fermi level, which closes any real gap or makes it far too narrow.", "The magnetic order is undecided, since the lowest states are too close to rank with confidence. One of them has opposed spins and no net moment, and the values are for another.", "This is the lowest state found from 35 collinear starts. The list's distances and energies, per Eu or Mn atom, are from rougher runs with fewer k-points, on the structure relaxed from parallel spins. With the two compared states relaxed and with the full k-points, the best other state (spins opposed in all of the Mn1–Mn1 pairs at 2.80 Å, none at 2.93 Å, half of Mn1–Mn2 at 3.58 Å and none of Mn1–Mn1 at 5.66 Å) lies 1.1 meV per Eu or Mn atom higher. The gap depends on the order: in r²SCAN+U and on the same k-points, another state, with opposed spins and no net moment, has a gap of 0.27 eV. The list leaves out further states, from +7.8 up.", "The electrons with a U may settle in several states, and this is the lowest that a search found in this cell.", "The ground state's Fermi level lies about 0.2 eV below a gap of about 1.2 eV, with 4 holes between them for every 32 atoms. It is a half-metal, with its gap in the minority spin. r²SCAN puts europium's filled 4f states too high, which often closes a gap, and then makes its magnetic order and spin polarisation unreliable. In that functional the crystal's electrons nearly fill whole bands, so the real one may well be a semiconductor."]}}